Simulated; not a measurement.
{"series": "on β-Si₃N₄(0001) with 6.0 NH₂ and 6.0 NH per nm²: first Hf(NEtMe)₄ binds at N–H and loses NEtMe as HNEtMe; and in this step HY replaces the grafted group's NEtMe with Y, releasing HNEtMe", "what_changes": "the molecule HY", "about": "These values are gathered from the members' own records, and the series may have further members that aren't given here. A pair of members is compared in the methods that have both. The methods disagree on it if two put it in opposite orders, each by more than any stated margin, and it's otherwise too close to tell if one is within that margin. Signs are counted likewise. A percentage is null where the mean size is within the margin. Agreement between methods doesn't show that they're right.", "quantities": [{"quantity": "the barrier from the lowest earlier minimum on the surface to the saddle, in eV", "methods_and_checks": ["Plane-wave PAW DFT on slabs in the DFT code, with no zero-point terms. A learned potential proposed the structures, r²SCAN+rVV10 converged them, and any other method is a single point on those. This sort of step missed our check against measurements. Against 4 measured apparent activation energies, of silanes with silica's OH and of water with Al–CH₃, with zero-point terms added, r²SCAN+rVV10 was off by 0.27 eV on average (31% of their mean size), and too low in 2. On the same structures the error was 0.26 eV (30%) in HSE06-D3(BJ), 0.28 eV (33%) in rev-vdW-DF2, 0.48 eV (56%) in RPBE. Of 5 differences over 0.3 eV between those cases, r²SCAN+rVV10 had the right sign in 3, and was off by 0.45 eV (55%) on average. One reference was measured in supercritical CO₂, and one is our slope through two measured rates. No barrier of a metal precursor, or on a nitride, was checked. As a rough test of energies, one molecule's ligand exchanges in r²SCAN+rVV10 released this share of a whole cycle's measured heat, which includes the film's condensation: 72% for Al₂O₃. RPBE has no dispersion term, so can put a state that dispersion binds, as it does a large adsorbed molecule, far too high. The methods' agreement is therefore also counted without it."], "members": [{"member": "NH₃", "r²SCAN+rVV10": 0.97, "HSE06-D3(BJ)": 1.02, "rev-vdW-DF2": 0.95, "RPBE": 1.17, "ωB97M-V": 1.03}, {"member": "N₂H₄", "note": "Its own record lists a doubt.", "r²SCAN+rVV10": 1.08, "HSE06-D3(BJ)": 1.1, "rev-vdW-DF2": 1.04, "RPBE": 1.3, "ωB97M-V": 1.18}], "agreement": {"margin": 0.03, "all methods but RPBE": {"on_each_member's_sign": {"agree": 2, "disagree": 0}, "on_each_pair's_order": {"agree": 1, "disagree": 0}}, "all methods": {"on_each_member's_sign": {"agree": 2, "disagree": 0}, "on_each_pair's_order": {"agree": 1, "disagree": 0}}, "HSE06-D3(BJ) against r²SCAN+rVV10": {"on_each_member's_sign": {"agree": 2, "disagree": 0}, "on_each_pair's_order": {"agree": 1, "disagree": 0}, "mean_difference": 0.035, "mean_absolute_difference_as_percent_of_the_mean_size": 3.4, "mean_absolute_difference_in_changes_between_members_as_percent_of_their_mean_size": 27.3}, "rev-vdW-DF2 against r²SCAN+rVV10": {"on_each_member's_sign": {"agree": 2, "disagree": 0}, "on_each_pair's_order": {"agree": 1, "disagree": 0}, "mean_difference": -0.03, "mean_absolute_difference_as_percent_of_the_mean_size": 2.9, "mean_absolute_difference_in_changes_between_members_as_percent_of_their_mean_size": 18.2}, "ωB97M-V against r²SCAN+rVV10": {"on_each_member's_sign": {"agree": 2, "disagree": 0}, "on_each_pair's_order": {"agree": 1, "disagree": 0}, "mean_difference": 0.08, "mean_absolute_difference_as_percent_of_the_mean_size": 7.8, "mean_absolute_difference_in_changes_between_members_as_percent_of_their_mean_size": 36.4}, "RPBE against r²SCAN+rVV10": {"on_each_member's_sign": {"agree": 2, "disagree": 0}, "on_each_pair's_order": {"agree": 1, "disagree": 0}, "mean_difference": 0.21, "mean_absolute_difference_as_percent_of_the_mean_size": 20.5, "mean_absolute_difference_in_changes_between_members_as_percent_of_their_mean_size": 18.2}}}, {"quantity": "the largest rise on the whole way from the reactants to the products, any desorption included, in eV", "methods_and_checks": ["Plane-wave PAW DFT on slabs in the DFT code, with no zero-point terms. A learned potential proposed the structures, r²SCAN+rVV10 converged them, and any other method is a single point on those. This sort of step missed our check against measurements. Against 4 measured apparent activation energies, of silanes with silica's OH and of water with Al–CH₃, with zero-point terms added, r²SCAN+rVV10 was off by 0.27 eV on average (31% of their mean size), and too low in 2. On the same structures the error was 0.26 eV (30%) in HSE06-D3(BJ), 0.28 eV (33%) in rev-vdW-DF2, 0.48 eV (56%) in RPBE. Of 5 differences over 0.3 eV between those cases, r²SCAN+rVV10 had the right sign in 3, and was off by 0.45 eV (55%) on average. One reference was measured in supercritical CO₂, and one is our slope through two measured rates. No barrier of a metal precursor, or on a nitride, was checked. As a rough test of energies, one molecule's ligand exchanges in r²SCAN+rVV10 released this share of a whole cycle's measured heat, which includes the film's condensation: 72% for Al₂O₃. RPBE has no dispersion term, so can put a state that dispersion binds, as it does a large adsorbed molecule, far too high. The methods' agreement is therefore also counted without it."], "members": [{"member": "NH₃", "r²SCAN+rVV10": 0.97, "HSE06-D3(BJ)": 1.02, "rev-vdW-DF2": 0.95, "RPBE": 1.17, "ωB97M-V": 1.03}, {"member": "N₂H₄", "note": "Its own record lists a doubt.", "r²SCAN+rVV10": 1.08, "HSE06-D3(BJ)": 1.1, "rev-vdW-DF2": 1.04, "RPBE": 1.3, "ωB97M-V": 1.18}], "agreement": {"margin": 0.03, "all methods but RPBE": {"on_each_member's_sign": {"agree": 2, "disagree": 0}, "on_each_pair's_order": {"agree": 1, "disagree": 0}}, "all methods": {"on_each_member's_sign": {"agree": 2, "disagree": 0}, "on_each_pair's_order": {"agree": 1, "disagree": 0}}, "HSE06-D3(BJ) against r²SCAN+rVV10": {"on_each_member's_sign": {"agree": 2, "disagree": 0}, "on_each_pair's_order": {"agree": 1, "disagree": 0}, "mean_difference": 0.035, "mean_absolute_difference_as_percent_of_the_mean_size": 3.4, "mean_absolute_difference_in_changes_between_members_as_percent_of_their_mean_size": 27.3}, "rev-vdW-DF2 against r²SCAN+rVV10": {"on_each_member's_sign": {"agree": 2, "disagree": 0}, "on_each_pair's_order": {"agree": 1, "disagree": 0}, "mean_difference": -0.03, "mean_absolute_difference_as_percent_of_the_mean_size": 2.9, "mean_absolute_difference_in_changes_between_members_as_percent_of_their_mean_size": 18.2}, "ωB97M-V against r²SCAN+rVV10": {"on_each_member's_sign": {"agree": 2, "disagree": 0}, "on_each_pair's_order": {"agree": 1, "disagree": 0}, "mean_difference": 0.08, "mean_absolute_difference_as_percent_of_the_mean_size": 7.8, "mean_absolute_difference_in_changes_between_members_as_percent_of_their_mean_size": 36.4}, "RPBE against r²SCAN+rVV10": {"on_each_member's_sign": {"agree": 2, "disagree": 0}, "on_each_pair's_order": {"agree": 1, "disagree": 0}, "mean_difference": 0.21, "mean_absolute_difference_as_percent_of_the_mean_size": 20.5, "mean_absolute_difference_in_changes_between_members_as_percent_of_their_mean_size": 18.2}}}, {"quantity": "the saddle's energy from the gas, in eV", "methods_and_checks": ["Plane-wave PAW DFT on slabs in the DFT code, with no zero-point terms. A learned potential proposed the structures, r²SCAN+rVV10 converged them, and any other method is a single point on those. This sort of step missed our check against measurements. Against 4 measured apparent activation energies, of silanes with silica's OH and of water with Al–CH₃, with zero-point terms added, r²SCAN+rVV10 was off by 0.27 eV on average (31% of their mean size), and too low in 2. On the same structures the error was 0.26 eV (30%) in HSE06-D3(BJ), 0.28 eV (33%) in rev-vdW-DF2, 0.48 eV (56%) in RPBE. Of 5 differences over 0.3 eV between those cases, r²SCAN+rVV10 had the right sign in 3, and was off by 0.45 eV (55%) on average. One reference was measured in supercritical CO₂, and one is our slope through two measured rates. No barrier of a metal precursor, or on a nitride, was checked. As a rough test of energies, one molecule's ligand exchanges in r²SCAN+rVV10 released this share of a whole cycle's measured heat, which includes the film's condensation: 72% for Al₂O₃. RPBE has no dispersion term, so can put a state that dispersion binds, as it does a large adsorbed molecule, far too high. The methods' agreement is therefore also counted without it."], "members": [{"member": "NH₃", "r²SCAN+rVV10": 0.26, "HSE06-D3(BJ)": 0.31, "rev-vdW-DF2": 0.32, "RPBE": 0.76, "ωB97M-V": 0.41}, {"member": "N₂H₄", "note": "Its own record lists a doubt.", "r²SCAN+rVV10": 0.23, "HSE06-D3(BJ)": 0.3, "rev-vdW-DF2": 0.29, "RPBE": 0.95, "ωB97M-V": 0.42}], "agreement": {"margin": 0.03, "all methods but RPBE": {"on_each_member's_sign": {"agree": 2, "disagree": 0}, "on_each_pair's_order": {"agree": 0, "disagree": 0, "too_close_to_tell": 1}}, "all methods": {"on_each_member's_sign": {"agree": 2, "disagree": 0}, "on_each_pair's_order": {"agree": 0, "disagree": 0, "too_close_to_tell": 1}}, "HSE06-D3(BJ) against r²SCAN+rVV10": {"on_each_member's_sign": {"agree": 2, "disagree": 0}, "on_each_pair's_order": {"agree": 0, "disagree": 0, "too_close_to_tell": 1}, "mean_difference": 0.06, "mean_absolute_difference_as_percent_of_the_mean_size": 24.5, "mean_absolute_difference_in_changes_between_members_as_percent_of_their_mean_size": null}, "rev-vdW-DF2 against r²SCAN+rVV10": {"on_each_member's_sign": {"agree": 2, "disagree": 0}, "on_each_pair's_order": {"agree": 0, "disagree": 0, "too_close_to_tell": 1}, "mean_difference": 0.06, "mean_absolute_difference_as_percent_of_the_mean_size": 24.5, "mean_absolute_difference_in_changes_between_members_as_percent_of_their_mean_size": null}, "ωB97M-V against r²SCAN+rVV10": {"on_each_member's_sign": {"agree": 2, "disagree": 0}, "on_each_pair's_order": {"agree": 0, "disagree": 0, "too_close_to_tell": 1}, "mean_difference": 0.17, "mean_absolute_difference_as_percent_of_the_mean_size": 69.4, "mean_absolute_difference_in_changes_between_members_as_percent_of_their_mean_size": null}, "RPBE against r²SCAN+rVV10": {"on_each_member's_sign": {"agree": 2, "disagree": 0}, "on_each_pair's_order": {"agree": 0, "disagree": 0, "too_close_to_tell": 1}, "mean_difference": 0.61, "mean_absolute_difference_as_percent_of_the_mean_size": 249.0, "mean_absolute_difference_in_changes_between_members_as_percent_of_their_mean_size": null}}}, {"quantity": "the adsorption energy, in eV", "methods_and_checks": ["Plane-wave PAW DFT on slabs in the DFT code, with no zero-point terms. A learned potential proposed the structures, r²SCAN+rVV10 converged them, and any other method is a single point on those. This sort of step missed our check against measurements. Against 4 measured apparent activation energies, of silanes with silica's OH and of water with Al–CH₃, with zero-point terms added, r²SCAN+rVV10 was off by 0.27 eV on average (31% of their mean size), and too low in 2. On the same structures the error was 0.26 eV (30%) in HSE06-D3(BJ), 0.28 eV (33%) in rev-vdW-DF2, 0.48 eV (56%) in RPBE. Of 5 differences over 0.3 eV between those cases, r²SCAN+rVV10 had the right sign in 3, and was off by 0.45 eV (55%) on average. One reference was measured in supercritical CO₂, and one is our slope through two measured rates. No barrier of a metal precursor, or on a nitride, was checked. As a rough test of energies, one molecule's ligand exchanges in r²SCAN+rVV10 released this share of a whole cycle's measured heat, which includes the film's condensation: 72% for Al₂O₃. RPBE has no dispersion term, so can put a state that dispersion binds, as it does a large adsorbed molecule, far too high. The methods' agreement is therefore also counted without it."], "members": [{"member": "NH₃", "note": "In its adsorbed state a bond of the surface's own has already changed.", "r²SCAN+rVV10": -0.7, "HSE06-D3(BJ)": -0.71, "rev-vdW-DF2": -0.64, "RPBE": -0.41, "ωB97M-V": -0.62}, {"member": "N₂H₄", "note": "Its own record lists a doubt. In its adsorbed state a bond of the surface's own has already changed.", "r²SCAN+rVV10": -0.85, "HSE06-D3(BJ)": -0.8, "rev-vdW-DF2": -0.76, "RPBE": -0.35, "ωB97M-V": -0.76}], "agreement": {"margin": 0.03, "all methods but RPBE": {"on_each_member's_sign": {"agree": 2, "disagree": 0}, "on_each_pair's_order": {"agree": 1, "disagree": 0}}, "all methods": {"on_each_member's_sign": {"agree": 2, "disagree": 0}, "on_each_pair's_order": {"agree": 0, "disagree": 1}}, "HSE06-D3(BJ) against r²SCAN+rVV10": {"on_each_member's_sign": {"agree": 2, "disagree": 0}, "on_each_pair's_order": {"agree": 1, "disagree": 0}, "mean_difference": 0.02, "mean_absolute_difference_as_percent_of_the_mean_size": 3.9, "mean_absolute_difference_in_changes_between_members_as_percent_of_their_mean_size": 40.0}, "rev-vdW-DF2 against r²SCAN+rVV10": {"on_each_member's_sign": {"agree": 2, "disagree": 0}, "on_each_pair's_order": {"agree": 1, "disagree": 0}, "mean_difference": 0.075, "mean_absolute_difference_as_percent_of_the_mean_size": 9.7, "mean_absolute_difference_in_changes_between_members_as_percent_of_their_mean_size": 20.0}, "ωB97M-V against r²SCAN+rVV10": {"on_each_member's_sign": {"agree": 2, "disagree": 0}, "on_each_pair's_order": {"agree": 1, "disagree": 0}, "mean_difference": 0.085, "mean_absolute_difference_as_percent_of_the_mean_size": 11.0, "mean_absolute_difference_in_changes_between_members_as_percent_of_their_mean_size": 6.7}, "RPBE against r²SCAN+rVV10": {"on_each_member's_sign": {"agree": 2, "disagree": 0}, "on_each_pair's_order": {"agree": 0, "disagree": 1}, "mean_difference": 0.395, "mean_absolute_difference_as_percent_of_the_mean_size": 51.0, "mean_absolute_difference_in_changes_between_members_as_percent_of_their_mean_size": 140.0}}}, {"quantity": "the reaction energy, in eV", "methods_and_checks": ["Plane-wave PAW DFT on slabs in the DFT code, with no zero-point terms. A learned potential proposed the structures, r²SCAN+rVV10 converged them, and any other method is a single point on those. This sort of step missed our check against measurements. Against 4 measured apparent activation energies, of silanes with silica's OH and of water with Al–CH₃, with zero-point terms added, r²SCAN+rVV10 was off by 0.27 eV on average (31% of their mean size), and too low in 2. On the same structures the error was 0.26 eV (30%) in HSE06-D3(BJ), 0.28 eV (33%) in rev-vdW-DF2, 0.48 eV (56%) in RPBE. Of 5 differences over 0.3 eV between those cases, r²SCAN+rVV10 had the right sign in 3, and was off by 0.45 eV (55%) on average. One reference was measured in supercritical CO₂, and one is our slope through two measured rates. No barrier of a metal precursor, or on a nitride, was checked. As a rough test of energies, one molecule's ligand exchanges in r²SCAN+rVV10 released this share of a whole cycle's measured heat, which includes the film's condensation: 72% for Al₂O₃. RPBE has no dispersion term, so can put a state that dispersion binds, as it does a large adsorbed molecule, far too high. The methods' agreement is therefore also counted without it."], "members": [{"member": "NH₃", "note": "In RPBE another of its products lies lower.", "r²SCAN+rVV10": -0.13, "HSE06-D3(BJ)": -0.13, "rev-vdW-DF2": -0.13, "RPBE": -0.57, "ωB97M-V": -0.1}, {"member": "N₂H₄", "note": "Its own record lists a doubt.", "r²SCAN+rVV10": -0.48, "HSE06-D3(BJ)": -0.44, "rev-vdW-DF2": -0.45, "RPBE": -0.59, "ωB97M-V": -0.4}], "agreement": {"margin": 0.03, "all methods but RPBE": {"on_each_member's_sign": {"agree": 2, "disagree": 0}, "on_each_pair's_order": {"agree": 1, "disagree": 0}}, "all methods": {"on_each_member's_sign": {"agree": 2, "disagree": 0}, "on_each_pair's_order": {"agree": 0, "disagree": 0, "too_close_to_tell": 1}}, "HSE06-D3(BJ) against r²SCAN+rVV10": {"on_each_member's_sign": {"agree": 2, "disagree": 0}, "on_each_pair's_order": {"agree": 1, "disagree": 0}, "mean_difference": 0.02, "mean_absolute_difference_as_percent_of_the_mean_size": 6.6, "mean_absolute_difference_in_changes_between_members_as_percent_of_their_mean_size": 11.4}, "rev-vdW-DF2 against r²SCAN+rVV10": {"on_each_member's_sign": {"agree": 2, "disagree": 0}, "on_each_pair's_order": {"agree": 1, "disagree": 0}, "mean_difference": 0.015, "mean_absolute_difference_as_percent_of_the_mean_size": 4.9, "mean_absolute_difference_in_changes_between_members_as_percent_of_their_mean_size": 8.6}, "ωB97M-V against r²SCAN+rVV10": {"on_each_member's_sign": {"agree": 2, "disagree": 0}, "on_each_pair's_order": {"agree": 1, "disagree": 0}, "mean_difference": 0.055, "mean_absolute_difference_as_percent_of_the_mean_size": 18.0, "mean_absolute_difference_in_changes_between_members_as_percent_of_their_mean_size": 14.3}, "RPBE against r²SCAN+rVV10": {"on_each_member's_sign": {"agree": 2, "disagree": 0}, "on_each_pair's_order": {"agree": 0, "disagree": 0, "too_close_to_tell": 1}, "mean_difference": -0.275, "mean_absolute_difference_as_percent_of_the_mean_size": 90.2, "mean_absolute_difference_in_changes_between_members_as_percent_of_their_mean_size": 94.3}}}]}